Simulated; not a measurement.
{"formula": "AlAsSe4", "space_group": "C2/c", "property": "refractive index and optical absorption", "method": {"name": "r²SCAN+rVV10 by independent particles, moved to HSE06's gap, without excitons, local fields, phonons or spin–orbit coupling", "program": "dft", "known_error": "In our tests on 54 crystals with direct gaps over 1.2 eV, it missed the refractive index measured below the gap by 3% on average, while Abbe numbers were about a quarter too high, and absorption near the edge was often only half the measured."}, "notes": ["Local fields would lower the index and the absorption most for light polarised perpendicular to its chains.", "The onsets share the error of HSE06's gap. In our tests on 150 semiconductors to which it gave 1 to 4 eV, HSE06 missed the measured gap by 0.3 eV on average, and was up to about 1 eV too narrow in ionic ones.", "Coordinates of k are in the reciprocal axes of the conventional cell."], "caution": "The crystal's structure or ground state is in some doubt; see the notes after the results.", "structure": {"cell": {"a": 11.114, "b": 6.127, "c": 11.17, "beta": 113.77}, "sites": [["Al", "4e", 0, 0.0677, 0.25], ["As", "4e", 0, 0.5663, 0.25], ["Se", "8f", 0.0464, 0.1906, 0.925], ["Se", "8f", 0.1757, 0.3264, 0.2941]], "relaxed_in": "r²SCAN+rVV10", "starting_structure": "a calculated one from the Alexandria database"}, "values": {"refractive_index_at_long_wavelengths": 2.5, "electronic_permittivity": 6.24, "refractive_index_at_589_nm": 2.9, "refractive_index_at_589_nm_by_polarisation": {"at 42° from a": 2.64, "at 18° from c": 3.02, "along b": 3.03}, "birefringence_at_long_wavelengths": 0.321, "birefringence_at_589_nm": 0.396, "abbe_number": null, "onset_of_direct_absorption_at_1_per_μm_eV": 1.97, "onset_above_band_gap_eV": 0.33, "onset_of_direct_absorption_at_10_per_μm_eV": 2.41, "direct_absorption_at_589_nm_per_μm": 2.0, "efficiency_of_an_ideal_solar_cell_0.5_μm_thick_by_direct_absorption_percent": 20.8}, "ground_state": {"method": "r²SCAN+rVV10", "program": "dft", "energy_above_hull_meV_per_atom": 110, "magnetic_order": "none"}, "notes_on_the_results": {"notes": ["Every transition is moved up by 0.67 eV, which makes the least direct gap 1.69 eV, as in HSE06. The band gap in HSE06 is 1.63 eV, and without phonons nothing is absorbed between the two.", "The transition across r²SCAN+rVV10's least direct gap, at the zone-boundary point k = (1, 0, 0), is weak: its Kane energy 2|p|²/m is 0.07 eV, as a mean over polarisations. The first transition at that point whose mean Kane energy is 1 eV or more lies 2.33 eV higher.", "Some polarisation reaches 1 per μm at 1.91 eV, and at 2.12 eV all of them do, a spread of 0.21 eV. The first polarisation lies at 43° from c and the last along b, 90° apart.", "Up to 9 eV, the mean ε₂, smoothed by 0.1 eV, has peaks of 3.5 at 2.6 eV, 6.7 at 5.0 eV, 8.2 at 6.6 eV and 7.5 at 8.1 eV.", "Light of 589 nm lies above the direct gap, so the index there is the real part of a complex one, which we haven't tested and which can change fast with the wavelength. The mean index doesn't rise from 656 nm to 486, where it is 2.78 and 2.78, so it has no Abbe number.", "Sunlight (AM1.5G) offers 24.6 mA/cm² above the band gap of 1.63 eV, of which a film 500 nm thick on a mirror, with no reflection at its front, absorbs 17.1 by direct transitions. With only the radiative loss of a perfect absorber with that gap, a film's efficiency would be 20.8%.", "The remaining notes are on the crystal's structure and ground state.", "The crystal's relaxation began in space group P-1 with 12 atoms in the primitive cell, and ended within 0.03 Å of the higher symmetry of space group C2/c.", "At its size, the gap in r²SCAN+rVV10 is typically 20 to 40% too narrow, by our tests, and can be under half the real one."]}, "run_times": {"this_property": ["HSE06 single point with band energies (12 atoms, 60 k-points, bands at 8 k-points): 28 s on 32 vCPUs (AMD EPYC).", "r²SCAN+rVV10 single point with independent-particle optics (12 atoms, 108 k-points, 144 bands, k·p interpolation between the k-points): 41 s on 16 vCPUs (AMD EPYC).", "r²SCAN+rVV10 single point with independent-particle optics (12 atoms, 108 k-points, 1 k-point for the optics, 20 empty bands): 26 s on 16 vCPUs (AMD EPYC).", "Together these used 33 vCPU-minutes."]}}